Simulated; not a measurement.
{"fragment": "Al(N(CH3)2)3", "formula": "AlC6H18N3", "covered_by": "Al*, 20 in the cell, or 12.2 a nm²", "face": "NiAl(110)", "about": "Part of a network of reactions for the thermal atomic layer deposition of NiAl on itself. The slab was cut from the crystal at rev-vdW-DF2's lattice (a = 2.881 Å), and is 6.2 Å thick, with its lowest 50% of atoms held and Al and Ni outermost. In rev-vdW-DF2 it had the lowest surface energy of 8 endings of 5 low-index faces that aren't polar, each in its smallest cell, at chemical potentials midway between those of the film's equilibria with its two neighbouring solids. In rev-vdW-DF2's tests of this slab with Cl, CO and an adatom, a finer k-mesh than the energies' moved an energy of adsorption by up to 0.02 eV (1.2%), a wider cell (where the site was the same) by 0.01 eV (1.1%), and more held layers by 0.04 eV (2.9%), where the percentages are of those energies' mean size.", "method": "Plane-wave PAW DFT in our DFT code. rev-vdW-DF2 made the structures and vibrations, from starts that learned potentials proposed, and r²SCAN+rVV10, optB88-vdW and RPBE are single points on those structures. optB88-vdW is close kin to rev-vdW-DF2, so their agreement shows little. RPBE has no dispersion, so it binds large fragments too weakly, to the slab and to each other. A star marks what is adsorbed. Energies are electronic, with no zero-point energy unless they say so. PET-MAD ran with D3 dispersion. The slab is Al56Ni56, with its lowest 56 atoms held, in a cell of 1.64 nm² by 27.5 Å, with a dipole correction. Its k-mesh is 2×2 shifted for structures and 3×3 for energies, which are extrapolated from a Gaussian smearing of 0.2 eV. Each energy had a search for lower electronic states. rev-vdW-DF2's also tested for a magnet, and the other methods have spin only where it found one. In a bond or a structure the slab's atoms are marked (s) and the layer's (l), and z is from the slab's highest atom under the layer alone. Atoms count as bonded within 1.22 times the sum of their covalent radii plus 0.1 Å, and hollows of different stacking aren't told apart. Wavenumbers are with the slab held still, so by the reduced mass the stretch of a bond to one of its atoms is too low, by up to about half where that atom is much the lighter. The layer is held still too, so the stretch of a heavy atom's bond to one of its light atoms can be several times too low. The layer serves as the surface. Its atoms stay near their places in the lowest arrangement found in which all touch the slab, and none of the slab's moves by over about 1.8 Å. Each energy is taken against that layer alone. Whatever the equation names is added to the whole layer. Whether such a layer would form, or last at a process's temperature, isn't tested here.", "the_layer_alone_in_rev-vdW-DF2": {"copies_by_their_bonds": {"Al to 1 Al and 2 Ni": 10, "Al to 2 Al and 1 Ni": 6, "Al to 2 Al and 2 Ni": 4}, "contacts_of_bonding_length_between_copies": {"Al–Al": 47}}, "known_errors": ["Against 9 binding energies of H, O and small molecules on Ru, Rh and Ir, derived from measurements, the mean absolute error was 0.33 eV (29% of the mean size) in rev-vdW-DF2, 0.49 (43%) in r²SCAN+rVV10, 0.33 (29%) in optB88-vdW and 0.29 (25%) in RPBE. In rev-vdW-DF2, all of them were too strong. RPBE's error is mostly that of NH₃ and two alkanes, which it binds too weakly or not at all. In rev-vdW-DF2, 7 differences between them of over 0.2 eV (0.61 on average) were 25% off, and 100% had the right sign. So rev-vdW-DF2 missed our pass mark (0.2 eV and 25%, with differences under 50% off and 85% right in sign). Trends between faces are barely tested. No measured case had a halogen, a precursor or a large ligand, or was on Mo or a compound.", "In all 26 whole reactions that were checked against tabulated enthalpies (of metal halides, carbonyls and RuO₄), all four methods put the way from the gaseous precursor to the film too far uphill, by a mean 1.6 to 1.9 eV a molecule (47% to 57% of the mean size). Their spread doesn't show this error, and how it's shared among the steps is unknown.", "That check is of clean faces. Among spectators only two values were checked, water's binding among O on Ru and CO's barrier to burning among O on Rh (with 0.44 of a layer, against the measured 0.5), and the mean absolute error was 0.18 eV (20% of the mean size) in rev-vdW-DF2, 0.33 (37%) in r²SCAN+rVV10, 0.18 (21%) in optB88-vdW and 0.27 (30%) in RPBE. These are too few for a pass.", "A lower arrangement may exist. A fragment that is no step's reactant has seldom had such a start.", "Of 161 random states and tops on covered faces, a search twice as long from another seed found one lower by over 0.1 eV for 29 (18%), by 1.12 eV at most, and only a higher one for 25. It found one for 1 of the 2 that had none.", "In 14 random cases with no spin in the narrower cells, VASP's r²SCAN+rVV10 gave the saddles' heights over their two ends within 0.008 eV of this program's on average (1.0% of their mean size), and 0.04 eV at worst."], "search": "The learned potential PET-MAD relaxed 112 starts, and then 96 changes to the lowest. The starts brought the free molecule down onto the layer, and as that could bond its centre to the surface, 72 more were docked. Another learned potential relaxed the lowest again, with more starts. DFT relaxed 4 of the proposed structures.", "reaction": "Al(N(CH3)2)3(g) → Al(N(CH3)2)3*", "its_energy_eV": {"covered": {"rev-vdW-DF2": -2.41, "r²SCAN+rVV10": -2.7, "optB88-vdW": -2.5, "RPBE": -0.65, "range": "2.05 eV, 99% of their mean size (0.29 eV without RPBE)", "signs": "agree"}, "clean": {"rev-vdW-DF2": -2.57, "r²SCAN+rVV10": -2.76, "optB88-vdW": -2.69, "RPBE": -0.75}}, "rise_from_the_clean_face_eV": {"rev-vdW-DF2": 0.15, "r²SCAN+rVV10": 0.06, "optB88-vdW": 0.19, "RPBE": 0.1, "range": "0.13 eV, 104% of their mean size (0.13 eV without RPBE)", "signs": "agree"}, "in_rev-vdW-DF2": {"bonded": "Al to 2 Al; N to 1 Al (×2)", "bonded_on_the_clean_face": "Al to 2 Al and 1 Ni; N to 1 Al (×2)", "bonds_to_the_slab_Å": {"Al1–Al(l)": [2.57, 3.05], "N6–Al(l)": [2.05], "N15–Al(l)": [1.99]}, "own_bonds_Å": {"Al1–N6": 2.0, "C2–N6": 1.49, "N6–C7": 1.48, "Al1–N15": 1.99, "C11–N15": 1.49, "N15–C16": 1.5, "Al1–N24": 1.82, "C20–N24": 1.45, "N24–C25": 1.45}, "bader_charge_e": "not given, as its basins were doubtful", "work_function_eV": {"the_layer_alone": 4.48, "with_it": 3.78}, "structure_Å": "Al1 0.00 0.00 4.07; C2 -2.59 0.71 4.83; H3 -2.87 -0.23 4.32; H4 -2.31 0.47 5.87; H5 -3.48 1.37 4.83; N6 -1.45 1.37 4.13; C7 -1.11 2.56 4.95; H8 -0.79 2.25 5.96; H9 -0.31 3.15 4.47; H10 -1.99 3.22 5.06; C11 2.35 1.80 4.66; H12 2.23 1.58 5.73; H13 3.42 1.99 4.47; H14 1.80 2.72 4.41; N15 1.86 0.67 3.82; C16 2.76 -0.50 4.02; H17 2.40 -1.36 3.45; H18 3.79 -0.25 3.68; H19 2.81 -0.79 5.09; C20 0.68 -0.79 6.81; H21 0.01 -0.66 7.69; H22 1.32 0.10 6.76; H23 1.34 -1.66 7.04; N24 -0.08 -0.99 5.59; C25 -0.96 -2.14 5.72; H26 -1.53 -2.30 4.80; H27 -1.68 -2.01 6.55; H28 -0.39 -3.07 5.92; Al(l) 1.81 1.10 1.88; Al(l) -0.28 -1.01 1.73; Al(l) -1.91 1.75 2.17"}, "run_times": ["a search for a fragment's layers with the learned potential PET-MAD (146 atoms): 3,855 s on 16 vCPUs (AMD EPYC).", "anneals by molecular dynamics, and relaxations with a learned potential, and not DFT (132 atoms): 59 s on one shared H100.", "relaxations with a learned potential, and not DFT, 2 runs (132 to 160 atoms): 1 to 42 s each on one shared H100.", "rev-vdW-DF2 relaxation of a slab in our DFT code, 8 runs (132 to 160 atoms): 71 to 666 s each on 16 vCPUs (AMD EPYC, Intel Xeon).", "rev-vdW-DF2 single point on a slab in our DFT code, with a search for lower electronic states, 5 runs (132 to 160 atoms): 49 to 903 s each on 16 vCPUs (AMD EPYC, Intel Xeon).", "a search for a fragment's poses with the learned potential PET-MAD (160 atoms): 3,896 s on 16 vCPUs (Intel Xeon).", "r²SCAN+rVV10 single point on a slab in our DFT code, with a search for lower electronic states, 2 runs (132 to 160 atoms): 396 to 943 s each on 16 vCPUs (AMD EPYC, Intel Xeon).", "optB88-vdW single point on a slab in our DFT code, with a search for lower electronic states, 2 runs (132 to 160 atoms): 90 to 141 s each on 16 vCPUs (AMD EPYC, Intel Xeon).", "RPBE single point on a slab in our DFT code, with a search for lower electronic states, 2 runs (132 to 160 atoms): 125 to 220 s each on 16 vCPUs (Intel Xeon).", "rev-vdW-DF2 force constants of an adsorbate by finite differences in our DFT code, 5 runs (160 atoms): 1,246 to 3,971 s each on 16 vCPUs (AMD EPYC, Intel Xeon)."]}